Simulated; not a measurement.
{"title": "A matched pair for the selective deposition of HfO₂: HfCp(NMe₂)₃, with SiMe₂(NMe₂)₂ as the inhibitor, on Cu(111) and on SiO₂", "precursor": "HfCp(NMe₂)₃ [(cyclopentadienyl)tris(dimethylamido)hafnium]", "inhibitor": "SiMe₂(NMe₂)₂ [bis(dimethylamino)dimethylsilane]", "co-reactant": "H₂O [water]", "series": ["Selective deposition: each precursor, after SiMe₂(NMe₂)₂ [bis(dimethylamino)dimethylsilane], on two surfaces. The first is bare Cu(111), and the second is amorphous SiO₂ with 4.1 OH per nm²", "Selective deposition: HfCp(NMe₂)₃ [(cyclopentadienyl)tris(dimethylamido)hafnium], after each inhibitor, on two surfaces. The first is bare Cu(111), and the second is amorphous SiO₂ with 4.1 OH per nm²"], "method": "Plane-wave PAW DFT, on periodic slabs. Learned potentials quenched any glass and proposed the poses and paths, and r²SCAN+rVV10 refined the lowest, so it gives the structures, bond lengths and charges. The other functionals' energies are single points on those structures, with hybrids only where the slab has a gap. A lower pose or path may exist, and only a few sorts of first reaction were searched. On a layer those were up to three sorts at what is left of the surface, and one attack on the inhibitor.", "known_errors": "Such calculations failed our test of whether they predict a measured selectivity. A kinetic rule, which we fixed beforehand, turned their energies into a call of growth on one surface, on the other, or with no selectivity. It was right for 22 of 50 published cases (44%), where always saying “no selectivity” is right for 25. Of the 25 selective cases it got 6 and had 3 backwards, and it called 9 of the other 25 selective. Where all the functionals agreed it was right for 19 of 38. On 24 further cases it got 11, as does that same guess. This tests the slabs, the energies and that rule together, and says nothing of any one energy's accuracy. The simpler comparisons of rates that are given here weren't tested themselves, and neither they nor the methods' agreement should be read as a forecast of whether or where a film grows. Each surface is one small, ideal patch, which is taken to stay as it is. A rate is that of the most reactive site that was found, however scarce, so a face with few such sites can seem as reactive as one with many. Steps, grain boundaries, dirt, later reactions, the precursor's decomposition in the gas and the growth of nuclei are left out, so a ratio of first steps' rates isn't a film's selectivity. This method's transition states missed our check against measurements: r²SCAN+rVV10 put 18 of 19, mostly of small molecules on silicon and metals, lower against the gas than experiments do, and was off by 0.38 eV on average (76% of their mean size, or 3.7 decades in a rate at 250 °C), and rev-vdW-DF2 by 0.30 eV (59%). A second check judged r²SCAN+rVV10's mean errors by pass marks that we fixed beforehand. Its measurements are mostly of small molecules, and its desorptions mostly of weakly bound ones, near 200 K. The 55 free-energy barriers to desorption from metals were 22% off, mostly too high, which passes, but is no better than guessing one value for all (rev-vdW-DF2 was 30% off, mostly too low, and misses). Without Au and Ag r²SCAN+rVV10's error is 32%, which would miss. The 31 on bare oxides and graphite were 18% off, which passes (rev-vdW-DF2 was 29% off, and misses). The 20 prefactors of desorption were 1.5 decades off, mostly too high, which only just passes, but is no better than guessing one value for all. The 16 free-energy barriers to a first reaction on metals were 26% off, mostly too low, which misses (rev-vdW-DF2 was 26% off, mostly too low, and misses). The 14 free-energy barriers to a layer's decomposition on metals were 51% off, mostly too high, which misses, and is no better than guessing one value for all (rev-vdW-DF2 was 50% off, and misses). The worst was four times too high, in a perfect layer that left its fragments no free site, and 3 more layers gave no value. The 10 chances that a precursor reacts at a collision were 4.2 decades off, too high in 8, which misses, and is no better than guessing one value for all (rev-vdW-DF2 was 4.0 decades off, too high in 8, and misses). About half of those references are our estimates from the dose that saturates a face, whereas the calculation is for its best site. The 12 chances that H₂ or CH₄ reacts at a collision with a metal were 1.6 decades off, too high in 12, which passes (rev-vdW-DF2 was 1.0 decades off, too high in 10, and passes). The 43 full layers' densities were 27% off, which misses. On metals the outcome was right for 42 of 43 molecules that react on heating, and 18 of 27 that leave whole, which misses. Another 5 of its slowest cases hadn't ended. No rate was checked for a precursor of Mo, Ru or Hf, on a native oxide, or for any precursor on a layer. The SiO₂ slab isn't in its lowest form. The values here count from the slab as it was prepared, unless they say otherwise.", "definitions": "Energies are electronic ones, in eV, with no zero-point term. A binding energy, a top and a reaction energy count from the surface and the molecule apart, and are negative where they lie lower. A reaction's top is its highest saddle, or what stands in for one, and its products may lie higher still. Its barrier is that top above the whole molecule's bound state, as it's given. No barrier was searched between that state and the gas or a path's start, so the desorption barrier is taken as the binding's size. A reaction's values are those of the site where its path was followed, and its product may lie lower at another. A table of the fastest reaction's rates takes each method's own fastest at each temperature. But on a layer each reaction's way in from the gas was followed too, and gives the top where it's the harder step. A layer's loss counts from the intact layer, with any co-reactant apart. It's that of one of the better-held molecules, so a weaker one may go sooner, and the last ones later. A method that has no value for it is given r²SCAN+rVV10's in the fates. Those and the uptakes are a freshly dosed layer's, before any co-reactant. A star marks what is bound to the surface, and ·H a molecule or ligand that has taken up a hydrogen.", "rates": {"about": "Rates are by transition-state theory, from each named method's energies on r²SCAN+rVV10's structures, with a value for each temperature. The spread is the range of the methods' logarithms. rev-vdW-DF2 and optB88-vdW are close kin, so their agreement shows little. Gases are ideal, with their translation, rigid rotation, symmetry number and spin. Calculated vibrations are r²SCAN+rVV10's harmonic ones, of the whole molecule and of the surface's light atoms that it engages. A small imaginary one counts as real, and any under 50 cm⁻¹ is raised to that. Estimated vibrations come from a rule of ours, which turns a gas's rigid motions into soft vibrations and is fitted to calculated ones, so their prefactors are only typical ones. On 919 calculated states, most of them outside that fit, it misses the free energy's thermal part by 12% on average (about 13-fold in a rate at 280 °C), and by far more with bulky ligands, so it's shifted to match a like calculated state where there is one. For a bulky precursor that is bonded or reacting on an insulator's layer, that shift instead comes from fits of ours to how tightly its structure is held, made on about 4,000 calculated states. With each face left out in turn, they miss those states' thermal part by 5% on average (about threefold in a rate at 250 °C). They're less sure in the most crowded states, and at a top that is no saddle. Every site is taken to cover 0.2 nm², to match the calculated one, to ignore its neighbours and to trap each molecule that strikes it while it's empty. Desorption follows from that by detailed balance. “At once” marks a constant over kT/h, about 10¹³ s⁻¹, where this theory fails and no spread is given. A reaction's rate is how fast an unreacted site is converted for good, if that were its only reaction. A product can fall back until its by-product leaves, or until a further step uses it up, which is assumed to take a second. Only the time that a site spends unreacted is counted, so a rate can exceed that step's. A layer's group that leaves as a molecule counts as lost only once it's in the gas. An H atom that splits off an arriving molecule on a metal is assumed not to return. The rate includes the wait for a molecule, so it can't exceed the collisions, and methods that all reach that limit may still differ on the barrier. Tunnelling, other conformers and a weakly bound molecule's free gliding are left out, so the spread isn't the whole error. These are single steps on an ideal face, and not rates of growth.", "celsius": [150, 250, 350], "pressures_Pa": {"precursor": 10, "inhibitor": 100, "co-reactant": 100}}, "surfaces": {"Cu(111)": {"is": "bare Cu(111)", "work_function_eV": {"r²SCAN+rVV10": 4.93}}, "SiO₂": {"is": "amorphous SiO₂ with 4.1 OH per nm²", "note": "This is one patch of 1.5 nm² of one glass, whose sites differ from each other and from other patches'. It has strained small rings, and hollows about 5 Å deep.", "slab's_band_edges_from_the_vacuum_eV": {"r²SCAN+rVV10": {"highest_filled": -8.15, "lowest_empty": -1.93}, "HSE06-D3(BJ)": {"highest_filled": -9.09, "lowest_empty": -1.75}}}}, "precursor_on_the_clean_surfaces": {"Cu(111)": {"cell": "0.88 nm², 64 atoms before the gas, 4×4 k-points and 510 eV", "doubts": ["Some of these results are doubtful; see the notes after them."], "whole_molecule": {"held_by": "3 bonds between its N and the face's Cu and 3 bonds between its Hf and the face's Cu", "shortest_distances_Å": {"its N to the face's Cu": 2.24, "its Hf to the face's Cu": 3.09}, "its_most_stretched_bond": "Hf–N, by 4%", "bader_charge_of_the_bound_molecule_e": 0.0, "binding_energy_eV": {"r²SCAN+rVV10": -1.37, "rev-vdW-DF2": -0.8, "optB88-vdW": -1.01, "spread": "0.57 eV (42%)"}, "vibrations": "calculated", "desorption": {"log10_prefactor_per_second_at_250_C": 21.4, "log10_rate_constant_per_second": {"r²SCAN+rVV10": [5.9, 8.9, 10.8], "rev-vdW-DF2": [12.6, "at once", "at once"], "optB88-vdW": [10.1, 12.3, "at once"], "spread": [6.7, null, null]}}}, "fastest_reaction_by_r²SCAN+rVV10_at_250_C": {"equation": "HfCp(NMe₂)₃ → C₁₁H₂₂HfN₃* + H*, by C–H scission", "doubts": ["Some of these results are doubtful; see the notes after them."], "sort": "scission of one of its C–H bonds", "lengths_at_its_top_Å": {"C–H, parting": 1.83}, "bader_charge_of_the_gas's_atoms_at_its_end_e": 0.03, "barrier_eV": {"r²SCAN+rVV10": 0.72, "rev-vdW-DF2": 0.46, "optB88-vdW": 0.47, "spread": "0.26 eV (36%)"}, "reaction_energy_eV": {"r²SCAN+rVV10": -0.87, "rev-vdW-DF2": -0.5, "optB88-vdW": -0.7, "spread": "0.37 eV (43%)"}, "vibrations": "calculated", "log10_prefactor_per_second_at_250_C": 15.0, "notes_on_the_results": {"doubts": ["By r²SCAN+rVV10 at 250 °C its H could return within a second, so its rate holds only if that H is carried off."]}}, "log10_rate_of_the_fastest_reaction_per_site_per_second": {"r²SCAN+rVV10": [4.1, 3.9, 3.3], "rev-vdW-DF2": [2.5, 1.6, 0.9], "optB88-vdW": [4.0, 3.3, 2.5], "spread": [1.6, 2.3, 2.4]}, "other_reactions": [{"equation": "HfCp(NMe₂)₃ → Hf(C₅H₅)(NMe₂)₂* + NMe₂*", "doubts": ["Some of these results are doubtful; see the notes after them."], "r²SCAN+rVV10": {"reaction_energy_eV": -1.3}, "notes_on_the_results": {"doubts": ["At 250 °C its product mostly falls back.", "On its path the molecule comes near its periodic image, so the values include that contact."]}}, {"equation": "HfCp(NMe₂)₃ → Hf(NMe₂)₃* + C₅H₅*", "doubts": ["Some of these results are doubtful; see the notes after them."], "r²SCAN+rVV10": {"reaction_energy_eV": -1.75}, "notes_on_the_results": {"doubts": ["Another proposed path, which might be lower, came to nothing in DFT.", "On its path the molecule comes near its periodic image, so the values include that contact.", "Its reaction energy is that of a lower form of the product, to which no way was calculated."]}}], "notes_on_the_results": {"doubts": ["The bound molecule comes within 2.3 Å of its periodic image, so its energy includes that contact."]}}, "SiO₂": {"cell": "1.45 nm², 101 atoms before the gas, 1×1 k-points and 540 eV", "doubts": ["Some of these results are doubtful; see the notes after them."], "whole_molecule": {"held_by": "1 hydrogen bond between its N and the face's H", "shortest_distances_Å": {"its N to the face's H": 1.6}, "its_most_stretched_bond": "Hf–N, by 5%", "bader_charge_of_the_bound_molecule_e": 0.15, "binding_energy_eV": {"r²SCAN+rVV10": -1.3, "rev-vdW-DF2": -1.15, "optB88-vdW": -1.51, "HSE06-D3(BJ)": -1.37, "ωB97M-V": -1.32, "spread": "0.36 eV (28%)"}, "vibrations": "calculated", "desorption": {"log10_prefactor_per_second_at_250_C": 20.6, "log10_rate_constant_per_second": {"r²SCAN+rVV10": [6.2, 9.0, 10.9], "rev-vdW-DF2": [8.0, 10.4, 12.0], "optB88-vdW": [3.7, 6.9, 9.1], "HSE06-D3(BJ)": [5.4, 8.3, 10.3], "ωB97M-V": [6.0, 8.8, 10.7], "spread": [4.3, 3.5, 2.9]}}}, "fastest_reaction_by_r²SCAN+rVV10_at_250_C": {"equation": "O–H* + HfCp(NMe₂)₃ → O–Hf(C₅H₅)(NMe₂)₂* + HNMe₂", "sort": "exchange of its NMe₂ with the face's O–H", "lengths_at_its_top_Å": {"O–H, parting": 1.85, "H–N, forming": 1.02, "Hf–O, forming": 2.92}, "barrier_eV": "Its top lies below the bound state that is given.", "reaction_energy_with_the_by_product_in_the_gas_eV": {"r²SCAN+rVV10": -1.74, "rev-vdW-DF2": -1.66, "optB88-vdW": -1.95, "HSE06-D3(BJ)": -1.9, "ωB97M-V": -1.85, "spread": "0.29 eV (17%)"}, "desorption_barrier_of_the_by_product_eV": {"r²SCAN+rVV10": 0.58, "rev-vdW-DF2": 0.46, "optB88-vdW": 0.57, "HSE06-D3(BJ)": 0.44, "ωB97M-V": 0.62, "spread": "0.18 eV (31%)"}, "vibrations": "calculated"}, "log10_rate_of_the_fastest_reaction_per_site_per_second": {"r²SCAN+rVV10": [4.1, 4.1, 4.0], "rev-vdW-DF2": [4.1, 4.1, 4.0], "optB88-vdW": [4.1, 4.1, 4.0], "HSE06-D3(BJ)": [4.1, 4.1, 4.0], "ωB97M-V": [4.1, 4.1, 4.0], "spread": [0.0, 0.0, 0.0]}, "other_reactions": [{"equation": "O–H* + HfCp(NMe₂)₃ → O–Hf(NMe₂)₃* + CpH", "doubts": ["Some of these results are doubtful; see the notes after them."], "r²SCAN+rVV10": {"reaction_energy_with_the_by_product_in_the_gas_eV": -0.67}, "notes_on_the_results": {"doubts": ["Another proposed path, which might be lower, came to nothing in DFT."]}}], "notes_on_the_results": {"doubts": ["One of its paths starts from a minimum at about -1.8 eV in r²SCAN+rVV10, which lies below the bound molecule but wasn't counted as whole. A molecule that settles there is held more firmly, and may face higher barriers, than is given."]}}}, "inhibitor_on_the_clean_surfaces": {"Cu(111)": {"cell": "0.88 nm², 64 atoms before the gas, 4×4 k-points and 510 eV", "whole_molecule": {"held_by": "no bond or hydrogen bond, going by distances", "shortest_distances_Å": {"its N to the face's Cu": 2.35}, "its_most_stretched_bond": "Si–N, by 3%", "bader_charge_of_the_bound_molecule_e": 0.01, "binding_energy_eV": {"r²SCAN+rVV10": -1.16, "rev-vdW-DF2": -0.77, "optB88-vdW": -0.94, "spread": "0.39 eV (34%)"}, "vibrations": "calculated", "desorption": {"log10_prefactor_per_second_at_250_C": 19.7, "log10_rate_constant_per_second": {"r²SCAN+rVV10": [6.9, 9.4, 11.0], "rev-vdW-DF2": [11.5, "at once", "at once"], "optB88-vdW": [9.5, 11.5, 12.8], "spread": [4.6, null, null]}}}, "fastest_reaction_by_r²SCAN+rVV10_at_250_C": {"equation": "SiMe₂(NMe₂)₂ → C₆H₁₇N₂Si* + H*, by C–H scission", "doubts": ["Some of these results are doubtful; see the notes after them."], "sort": "scission of one of its C–H bonds", "lengths_at_its_top_Å": {"C–H, parting": 1.96}, "bader_charge_of_the_gas's_atoms_at_its_end_e": -0.38, "barrier_eV": {"r²SCAN+rVV10": 1.09, "rev-vdW-DF2": 0.92, "optB88-vdW": 0.98, "spread": "0.17 eV (16%)"}, "top_eV": {"r²SCAN+rVV10": -0.06, "rev-vdW-DF2": 0.15, "optB88-vdW": 0.04, "spread": "0.21 eV"}, "reaction_energy_eV": {"r²SCAN+rVV10": -0.47, "rev-vdW-DF2": -0.07, "optB88-vdW": -0.18, "spread": "0.40 eV (85%)"}, "vibrations": "calculated", "log10_prefactor_per_second_at_250_C": 14.9, "notes_on_the_results": {"doubts": ["By r²SCAN+rVV10 at 250 °C its H could return within a second, so its rate holds only if that H is carried off.", "Its reaction energy is that of a lower form of the product, to which no way was calculated."]}}, "log10_rate_of_the_fastest_reaction_per_site_per_second": {"r²SCAN+rVV10": [1.8, 1.5, 1.3], "rev-vdW-DF2": [-0.7, -0.6, -0.5], "optB88-vdW": [0.6, 0.5, 0.4], "spread": [2.5, 2.1, 1.8]}, "other_reactions": [{"equation": "SiMe₂(NMe₂)₂ → SiMe₂(NMe₂)* + NMe₂*", "doubts": ["Some of these results are doubtful; see the notes after them."], "r²SCAN+rVV10": {"top_eV": 0.23, "reaction_energy_eV": -0.65}, "notes_on_the_results": {"doubts": ["At 250 °C its product mostly falls back.", "Another proposed path, which might be lower, came to nothing in DFT.", "On its path the molecule comes near its periodic image, so the values include that contact.", "Its reaction energy is that of a lower form of the product, to which no way was calculated."]}}]}, "SiO₂": {"cell": "1.45 nm², 101 atoms before the gas, 1×1 k-points and 540 eV", "whole_molecule": {"held_by": "2 hydrogen bonds between its N and the face's H", "shortest_distances_Å": {"its N to the face's H": 1.6}, "bader_charge_of_the_bound_molecule_e": 0.17, "binding_energy_eV": {"r²SCAN+rVV10": -1.3, "rev-vdW-DF2": -1.23, "optB88-vdW": -1.45, "HSE06-D3(BJ)": -1.28, "ωB97M-V": -1.21, "spread": "0.24 eV (18%)"}, "vibrations": "calculated", "desorption": {"log10_prefactor_per_second_at_250_C": 20.2, "log10_rate_constant_per_second": {"r²SCAN+rVV10": [5.7, 8.5, 10.3], "rev-vdW-DF2": [6.5, 9.1, 10.9], "optB88-vdW": [3.9, 7.0, 9.1], "HSE06-D3(BJ)": [5.9, 8.6, 10.4], "ωB97M-V": [6.7, 9.3, 11.0], "spread": [2.8, 2.3, 1.9]}}}, "fastest_reaction_by_r²SCAN+rVV10_at_250_C": {"equation": "O–H* + SiMe₂(NMe₂)₂ → O–SiMe₂(NMe₂)* + HNMe₂", "sort": "exchange of its NMe₂ with the face's O–H", "lengths_at_its_top_Å": {"O–H, parting": 1.95, "H–N, forming": 1.02, "Si–O, forming": 2.2}, "barrier_eV": {"r²SCAN+rVV10": 0.5, "rev-vdW-DF2": 0.55, "optB88-vdW": 0.45, "HSE06-D3(BJ)": 0.6, "ωB97M-V": 0.35, "spread": "0.25 eV (50%)"}, "top_eV": {"r²SCAN+rVV10": -0.8, "rev-vdW-DF2": -0.68, "optB88-vdW": -0.99, "HSE06-D3(BJ)": -0.69, "ωB97M-V": -0.86, "spread": "0.31 eV (39%)"}, "desorption_barrier_of_the_by_product_eV": {"r²SCAN+rVV10": 0.41, "rev-vdW-DF2": 0.37, "optB88-vdW": 0.54, "HSE06-D3(BJ)": 0.41, "ωB97M-V": 0.45, "spread": "0.17 eV (41%)"}, "vibrations": "calculated", "log10_prefactor_per_second_at_250_C": 11.3}, "log10_rate_of_the_fastest_reaction_per_site_per_second": {"r²SCAN+rVV10": [3.6, 2.3, 1.4], "rev-vdW-DF2": [2.3, 1.2, 0.4], "optB88-vdW": [4.6, 4.1, 2.9], "HSE06-D3(BJ)": [2.3, 1.2, 0.4], "ωB97M-V": [4.4, 2.9, 1.8], "spread": [2.3, 2.9, 2.5]}}}, "inhibitor_layers": {"Cu(111)": {"form": "a layer of SiC₆H₁₇N₂ from SiMe₂(NMe₂)₂, held by C–Cu bonds (SiMe₂(NMe₂)₂ → SiC₆H₁₇N₂* + ½ H₂)", "molecules_in_the_cell": 3, "molecules_per_nm2": 2.0, "height_Å": 6.1, "bonds_to_the_face": {"C–Cu": {"for_each_molecule": 1.7, "mean_Å": 2.16}, "N–Cu": {"for_each_molecule": 0.7, "mean_Å": 2.19}}, "share_of_the_face_hidden_from_above": 0.95, "widest_opening_from_above_Å": 1.1, "widest_opening_with_one_missing_Å": 5.5, "energy_of_adding_the_first_eV": {"r²SCAN+rVV10": -0.42, "rev-vdW-DF2": 0.03, "optB88-vdW": -0.05, "spread": "0.45 eV (107%)"}, "notes_on_the_results": {"doubts": ["By r²SCAN+rVV10 this form wouldn't be taken up in 100 s at 100 Pa and then stay for a second, between 100 and 300 °C, so the layer may not form.", "At 200 °C, with the inhibitor at 100 Pa and what it gives off at 0.1 Pa, this layer's free energy is about 1.4 eV a cell above that of the clean face, by r²SCAN+rVV10 and a lone molecule's thermal terms. So it would fill only with more of the inhibitor, or less of that gas."]}}, "SiO₂": {"form": "a layer of SiC₄H₁₂N from SiMe₂(NMe₂)₂, held by Si–O bonds, in place of some of the face's H (SiMe₂(NMe₂)₂ + H* → SiC₄H₁₂N* + C₂H₇N)", "molecules_in_the_cell": 3, "molecules_per_nm2": 2.1, "height_Å": 3.8, "bonds_to_the_face": {"Si–O": {"for_each_molecule": 1.0, "mean_Å": 1.68}}, "share_of_the_face_hidden_from_above": 0.74, "widest_opening_from_above_Å": 4.0, "widest_opening_with_one_missing_Å": 6.1, "face's_protons_left_in_the_cell": {"O–H": 3}, "energy_of_adding_the_first_eV": {"r²SCAN+rVV10": -1.47, "rev-vdW-DF2": -1.4, "optB88-vdW": -1.56, "HSE06-D3(BJ)": -1.49, "ωB97M-V": -1.41, "spread": "0.16 eV (11%)"}, "loss_by_heat": {"equation": "C₄H₁₂NOSi* + H* → C₄H₁₃NOSi", "doubts": ["Some of these results are doubtful; see the notes after them."], "top_eV": {"r²SCAN+rVV10": 2.06, "rev-vdW-DF2": 1.89, "optB88-vdW": 1.96, "HSE06-D3(BJ)": 2.03, "ωB97M-V": 2.03, "spread": "0.17 eV (8%)"}, "reaction_energy_with_the_by_product_in_the_gas_eV": {"r²SCAN+rVV10": 2.52, "rev-vdW-DF2": 2.26, "optB88-vdW": 2.59, "HSE06-D3(BJ)": 2.54, "ωB97M-V": 2.56, "spread": "0.33 eV (13%)"}, "vibrations": "calculated", "log10_rate_per_molecule_per_second": {"r²SCAN+rVV10": [-11.2, -6.6, -3.4], "rev-vdW-DF2": [-9.2, -4.9, -2.0], "optB88-vdW": [-10.5, -5.7, -2.6], "HSE06-D3(BJ)": [-10.9, -6.3, -3.2], "ωB97M-V": [-10.9, -6.3, -3.2], "spread": [2.0, 1.7, 1.4]}, "notes_on_the_results": {"doubts": ["Another proposed path, which might be lower, came to nothing in DFT.", "A path with a saddle 0.22 eV lower was passed over, for its poorer product or its other stages.", "The layer is crowded, in that its weakest molecule gains 0.5 eV less than a lone one in r²SCAN+rVV10. Any one molecule's loss can relieve that, so a fast loss may only thin the layer."]}}, "loss_by_H₂O": {"equation": "C₄H₁₂NSi* + H₂O → C₄H₁₃NOSi + H*", "doubts": ["Some of these results are doubtful; see the notes after them."], "top_eV": {"r²SCAN+rVV10": 0.93, "rev-vdW-DF2": 0.92, "optB88-vdW": 0.92, "HSE06-D3(BJ)": 1.05, "ωB97M-V": 1.04, "spread": "0.13 eV (14%)"}, "reaction_energy_with_the_by_product_in_the_gas_eV": {"r²SCAN+rVV10": 0.35, "rev-vdW-DF2": 0.25, "optB88-vdW": 0.52, "HSE06-D3(BJ)": 0.47, "ωB97M-V": 0.52, "spread": "0.27 eV (77%)"}, "vibrations": "calculated", "log10_rate_per_molecule_per_second": {"r²SCAN+rVV10": [-10.5, -8.3, -6.8], "rev-vdW-DF2": [-10.3, -8.2, -6.7], "optB88-vdW": [-10.3, -8.2, -6.7], "HSE06-D3(BJ)": [-11.8, -9.4, -7.7], "ωB97M-V": [-11.7, -9.3, -7.7], "spread": [1.5, 1.2, 1.0]}, "notes_on_the_results": {"doubts": ["The layer is crowded, in that its weakest molecule gains 0.5 eV less than a lone one in r²SCAN+rVV10. Any one molecule's loss can relieve that, so a fast loss may only thin the layer."]}}}}, "precursor_on_a_full_layer": {"Cu(111)": "It wasn't calculated, since this layer isn't shown to stay at any of these temperatures, by any of the methods.", "SiO₂": {"cell": "1.45 nm², with 152 atoms in the slab and its layer, 1×1 k-points and a cutoff of 540 eV", "not_searched": ["The clean face's reaction O–H* + HfCp(NMe₂)₃ → O–Hf(NMe₂)₃* + CpH wasn't searched here."], "whole_molecule": {"held_by": "no bond or hydrogen bond, going by distances", "shortest_distances_Å": {"its H to an inhibitor's H": 2.27}, "height_of_its_Hf_above_the_undisturbed_layer's_highest_heavy_atom_Å": 1.7, "bader_charge_of_the_bound_molecule_e": 0.0, "binding_energy_eV": {"r²SCAN+rVV10": -0.79, "rev-vdW-DF2": -0.73, "optB88-vdW": -1.12, "HSE06-D3(BJ)": -0.86, "ωB97M-V": -0.93, "spread": "0.39 eV (49%)"}, "vibrations": "estimated", "desorption": {"log10_prefactor_per_second_at_250_C": 19.1, "log10_rate_constant_per_second": {"r²SCAN+rVV10": [11.0, 12.6, "at once"], "rev-vdW-DF2": [11.7, "at once", "at once"], "optB88-vdW": [7.1, 9.4, 10.9], "HSE06-D3(BJ)": [10.2, 11.9, 13.1], "ωB97M-V": [9.4, 11.3, 12.5], "spread": [4.6, null, null]}}}, "fastest_reaction_by_r²SCAN+rVV10_at_250_C": {"equation": "O–H* + HfCp(NMe₂)₃ → O–Hf(C₅H₅)(NMe₂)₂* + HNMe₂", "doubts": ["Some of these results are doubtful; see the notes after them."], "sort": "exchange of its NMe₂ with the face's O–H", "lengths_at_its_top_Å": {"O–H, parting": 1.84, "H–N, forming": 1.03, "Hf–O, forming": 3.12}, "barrier_eV": {"r²SCAN+rVV10": 0.5, "rev-vdW-DF2": 0.69, "optB88-vdW": 0.62, "HSE06-D3(BJ)": 0.61, "ωB97M-V": 0.37, "spread": "0.32 eV (64%)"}, "top_eV": {"r²SCAN+rVV10": -0.3, "rev-vdW-DF2": -0.04, "optB88-vdW": -0.5, "HSE06-D3(BJ)": -0.24, "ωB97M-V": -0.56, "spread": "0.52 eV (173%)"}, "reaction_energy_with_the_by_product_in_the_gas_eV": {"r²SCAN+rVV10": -0.55, "rev-vdW-DF2": -0.31, "optB88-vdW": -0.66, "HSE06-D3(BJ)": -0.57, "ωB97M-V": -0.82, "spread": "0.51 eV (93%)"}, "desorption_barrier_of_the_by_product_eV": {"r²SCAN+rVV10": 0.46, "rev-vdW-DF2": 0.26, "optB88-vdW": 0.45, "HSE06-D3(BJ)": 0.26, "ωB97M-V": 0.57, "spread": "0.31 eV (67%)"}, "vibrations": "calculated and estimated", "log10_prefactor_per_second_at_250_C": 9.8, "notes_on_the_results": {"doubts": ["Its saddle wasn't followed down to the reactants and the products.", "Other bonds changed too, or an inhibitor was pushed up, and the energies include that."]}}, "log10_rate_of_the_fastest_reaction_per_site_per_second": {"r²SCAN+rVV10": [-4.8, -4.9, -5.0], "rev-vdW-DF2": [-7.9, -7.4, -7.1], "optB88-vdW": [-2.3, -3.0, -3.3], "HSE06-D3(BJ)": [-5.4, -5.4, -5.4], "ωB97M-V": [-1.6, -2.4, -2.8], "spread": [6.3, 5.0, 4.3]}, "other_reactions": [{"equation": "O–[C₄H₁₂NSi]* + HfCp(NMe₂)₃ → O–Hf(C₅H₅)(NMe₂)₂* + [C₄H₁₂NSi]NMe₂, where the inhibitor's group is in square brackets", "doubts": ["Some of these results are doubtful; see the notes after them."], "r²SCAN+rVV10": {"top_eV": 1.37, "reaction_energy_with_the_by_product_in_the_gas_eV": -0.39}, "notes_on_the_results": {"doubts": ["Its saddle wasn't followed down to the reactants and the products."]}}]}}, "precursor_on_a_layer_with_one_molecule_missing": {"Cu(111)": "It wasn't calculated, since this layer isn't shown to stay at any of these temperatures, by any of the methods.", "SiO₂": {"cell": "1.45 nm², with 135 atoms in the slab and its layer, 1×1 k-points and a cutoff of 540 eV", "not_searched": ["The clean face's reaction O–H* + HfCp(NMe₂)₃ → O–Hf(NMe₂)₃* + CpH wasn't searched here."], "whole_molecule": {"held_by": "no bond or hydrogen bond, going by distances", "shortest_distances_Å": {"its H to the face's Si": 3.0}, "height_of_its_Hf_above_the_undisturbed_layer's_highest_heavy_atom_Å": 0.9, "bader_charge_of_the_bound_molecule_e": 0.01, "binding_energy_eV": {"r²SCAN+rVV10": -0.88, "rev-vdW-DF2": -0.81, "optB88-vdW": -1.17, "HSE06-D3(BJ)": -0.95, "ωB97M-V": -0.98, "spread": "0.36 eV (41%)"}, "vibrations": "estimated", "desorption": {"log10_prefactor_per_second_at_250_C": 19.1, "log10_rate_constant_per_second": {"r²SCAN+rVV10": [10.0, 11.8, 12.9], "rev-vdW-DF2": [10.8, 12.4, "at once"], "optB88-vdW": [6.5, 8.9, 10.5], "HSE06-D3(BJ)": [9.1, 11.0, 12.3], "ωB97M-V": [8.8, 10.8, 12.1], "spread": [4.3, 3.5, null]}}}, "fastest_reaction_by_r²SCAN+rVV10_at_250_C": {"equation": "O–H* + HfCp(NMe₂)₃ → O–Hf(C₅H₅)(NMe₂)₂* + HNMe₂", "sort": "exchange of its NMe₂ with the face's O–H", "lengths_at_its_top_Å": {"O–H, parting": 1.19, "H–N, forming": 1.31, "Hf–O, forming": 3.59}, "barrier_eV": {"r²SCAN+rVV10": 0.18, "rev-vdW-DF2": 0.22, "optB88-vdW": 0.14, "HSE06-D3(BJ)": 0.14, "ωB97M-V": 0.15, "spread": "0.08 eV (44%)"}, "top_eV": {"r²SCAN+rVV10": -0.7, "rev-vdW-DF2": -0.58, "optB88-vdW": -1.03, "HSE06-D3(BJ)": -0.81, "ωB97M-V": -0.83, "spread": "0.45 eV (64%)"}, "reaction_energy_with_the_by_product_in_the_gas_eV": {"r²SCAN+rVV10": -1.35, "rev-vdW-DF2": -1.22, "optB88-vdW": -1.6, "HSE06-D3(BJ)": -1.53, "ωB97M-V": -1.58, "spread": "0.38 eV (28%)"}, "desorption_barrier_of_the_by_product_eV": {"r²SCAN+rVV10": 0.53, "rev-vdW-DF2": 0.4, "optB88-vdW": 0.55, "HSE06-D3(BJ)": 0.39, "ωB97M-V": 0.61, "spread": "0.22 eV (42%)"}, "vibrations": "calculated and estimated", "log10_prefactor_per_second_at_250_C": 12.3, "notes_on_the_results": {"doubts": ["The search met a form of the layer that lies 0.30 eV below the one that it was given, and its energies count from that."]}}, "log10_rate_of_the_fastest_reaction_per_site_per_second": {"r²SCAN+rVV10": [4.0, 3.2, 2.3], "rev-vdW-DF2": [3.4, 2.2, 1.4], "optB88-vdW": [4.1, 4.1, 4.0], "HSE06-D3(BJ)": [4.1, 3.9, 3.2], "ωB97M-V": [4.1, 4.0, 3.3], "spread": [0.7, 1.9, 2.6]}, "other_reactions": [{"equation": "O–[C₄H₁₂NSi]* + HfCp(NMe₂)₃ → O–Hf(C₅H₅)(NMe₂)₂* + [C₄H₁₂NSi]NMe₂, where the inhibitor's group is in square brackets", "r²SCAN+rVV10": {"top_eV": 1.24, "reaction_energy_with_the_by_product_in_the_gas_eV": -0.46}, "notes_on_the_results": {"doubts": ["The search met a form of the layer that lies 0.30 eV below the one that it was given, and its energies count from that."]}}], "notes_on_the_results": {"doubts": ["The search met a form of the layer that lies 0.30 eV below the one that it was given, and its energies count from that."]}}}, "comparison": {"about": "These are calculated steps on ideal slabs, and no forecast of whether or where a film grows, even where the methods agree. A rule that we built on such steps called 22 of 50 published cases of selective deposition rightly (44%), where always saying “no selectivity” gets 25. What follows comes from the same states as the rates above. The precursor's uptake is how often an empty site gains it for at least a second. Where the bound molecule stays that long, every collision is assumed to count, less any that a calculated saddle before that state turns back. Otherwise it's the collisions times the chance of its likeliest reaction that leaves its central atom there. It has a range where a product can fall back or carry that atom off, or where the whole molecule, if it ignored its neighbours, would fill most sites but leaves within a second, as the further step that uses that state up takes a second or no time. Where r²SCAN+rVV10 has a by-product leave within that second, its calculated exit is the further step, and gives no range. By our own criterion the inhibitor stays where a lone molecule takes the layer's form within 100 s at 100 Pa, and then can't return to the gas within a second. A form that loses an H to a metal, or an acidic one to a bare metallic nitride's N or a metal's adsorbed O (whose hop to the metal is assumed), stays instead unless it's over 0.2 eV uphill in free energy, with that H adsorbed or gone as H₂ at 0.1 Pa, and always where we lack the H's energy. The layer is then taken to be complete, unless heat removes one of its molecules, or takes one over the top of a scission on a metal (other than a β hydrogen's), within a second, which may only thin it, and the precursor then has no rate. Nor has it where a form that wouldn't last crosses such a top, or loses one of two fragments other than H, sooner than it returns to the gas. Otherwise, where no form stays the surface is taken to be clean, though a few molecules may still break there, and where only another form does, whose layer wasn't calculated, the precursor has no rate. A layer is full by our own cut-off on what a further molecule gains, and a missing molecule's site is as it was before the inhibitor came. Further bonds, cross-links and reactions of a molecule's leftover ligands are left out, and only a few sorts of loss were searched. A form that has given off a by-product is assumed not to return, though on a hydroxylated oxide it might, by taking a neighbouring OH's proton.", "the_inhibitor's_fate": {"Cu(111)": {"r²SCAN+rVV10": ["has no known fate (its layer's energies and a lone molecule's disagree)", "doesn't stay", "doesn't stay"], "rev-vdW-DF2": ["doesn't stay", "doesn't stay", "doesn't stay"], "optB88-vdW": ["doesn't stay", "doesn't stay", "doesn't stay"]}, "SiO₂": {"r²SCAN+rVV10": ["stays", "stays", "stays"], "rev-vdW-DF2": ["stays", "stays", "stays"], "optB88-vdW": ["stays", "stays", "stays"], "HSE06-D3(BJ)": ["stays", "stays", "stays"], "ωB97M-V": ["stays", "stays", "stays"]}}, "log10_of_the_precursor's_uptake_on_Cu(111)_over_that_on_SiO₂": {"without the inhibitor": {"r²SCAN+rVV10": [0.0, -0.1, -0.8], "rev-vdW-DF2": [-1.6, -2.5, -3.1], "optB88-vdW": [-0.1, -0.8, -1.6], "spread": [1.6, 2.4, 2.3]}}, "at_250_C": {"the inhibitor": "By r²SCAN+rVV10, on Cu(111) the inhibitor doesn't stay, and on SiO₂ it stays. On SiO₂ one more molecule would still lower the free energy, by up to 0.5 eV, so a real layer may be denser, and may block better. On SiO₂ each of its molecules keeps a reactive group on its Si, whose further reactions are left out.", "without the inhibitor": "By r²SCAN+rVV10, on Cu(111) the precursor is taken up by reacting (HfCp(NMe₂)₃ → C₁₁H₂₂HfN₃* + H*, by C–H scission), at about 10^4 s⁻¹. On Cu(111) that holds only if the H that it loses doesn't return, which is unlikely unless it reacts further, as the step is uphill in free energy even with that H gone as H₂. On SiO₂ the precursor is taken up by reacting (O–H* + HfCp(NMe₂)₃ → O–Hf(C₅H₅)(NMe₂)₂* + HNMe₂), at about 10^4 s⁻¹. Its calculated uptake is within tenfold on the two by r²SCAN+rVV10 and optB88-vdW, but at least tenfold faster on SiO₂ by rev-vdW-DF2. It's over 1 s⁻¹ on both by all 3 methods."}}, "run_times": {"about": "Measured hours of all the calculations that this pair draws on, most of which other records share. A card is a GPU.", "programs": ["dft", "dft", "PET-MAD-S 1.6.0", "dft-python", "simple-dftd3 1.7"], "r²SCAN+rVV10": {"core_hours": 1678.3, "card_hours": 0.39}, "rev-vdW-DF2": {"core_hours": 92.2}, "optB88-vdW": {"core_hours": 93.36}, "HSE06-D3(BJ)": {"core_hours": 24.32, "card_hours": 0.21}, "ωB97M-V": {"core_hours": 49.47, "card_hours": 0.41}, "searches, and other runs": {"core_hours": 643.91, "card_hours": 0.2}}}